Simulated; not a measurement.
{"defect": "a vacancy of O", "place": "1.6 Å into the amorphous HfO₂ from interface 2, monolayer WS₂ over amorphous HfO₂", "stack": "amorphous HfO₂ on monolayer WS₂", "series": ["the O vacancy in a stack of amorphous HfO₂ on monolayer WS₂, by its depth at interface 2, monolayer WS₂ over amorphous HfO₂"], "model": "The clean cell has 198 atoms and is 12.7 × 11.0 Å in the plane. It repeats 6 Å of monolayer WS₂ and 13 Å of amorphous HfO₂, with no vacuum. The periodic stack alternates unstrained monolayer WS₂ with amorphous HfO₂, whose outermost O atoms are 11 Å apart, across van der Waals gaps. One S atom has a weak bond of 2.9 Å to an exposed Hf. The oxide's faces have 2.9 hydroxyl groups per nm². The oxide was melted and quenched alone, between flat walls, on the learned potential NEP89, and then annealed on the learned potential PET-MAD, while a restraint kept the film from polarising along the normal. This one was chosen from 8 that r²SCAN+rVV10 relaxed, by their energies, gaps, built-in fields and odd coordinations. It was made with Mo, of which W then replaced all. r²SCAN+rVV10 aged it by keeping whichever of 294 local disturbances lowered it without ordering the glass further, and relaxed its atoms and its period. It is one model of many possible local structures.", "method": "Plane-wave PAW DFT in our DFT code, with waves that fade out about a cutoff of 510 eV and end at 561, the one k-point (¼, ¼, ¼) and 0.01 eV of Gaussian smearing. The meta-GGA r²SCAN and the screened hybrid HSE06 each relaxed all the atoms, at a fixed lattice. In this stack r²SCAN has rVV10 and HSE06 has D3(BJ), and the others have no dispersion. In the model that corrects for periodic images, the sheet has its bulk crystal's permittivities over one layer's spacing, and a further 0.6 Å of vacuum, with smoothed edges, parts it from the insulator on each side. That width was fitted to the far atoms' potentials in 58 charged states of such stacks with glasses, and in five with h-BN. The learned potential PET-MAD, which knows no charge, relaxed 34 starts near this site and proposed 4 forms. Rough neutral single points, and then the relaxed states' orbitals, suggested which charges could be stable with the Fermi level between about -1.3 and 3.7 eV on HSE06's scale below. No charge past ±4 was tried, nor past ±2 in a cell that differs from the clean one only by an O atom or an added H. r²SCAN relaxed the likeliest forms, and some that were built by rule, with the charge +2, +1 or 0. In each charge that it held, it also relaxed any new form among the lowest two that another learned potential found from those forms and 32 or more distortions. That search had two rounds, whose starts and forms are counted together, repeats included. The second had more and other distortions, and handed up to twice as many forms to r²SCAN. HSE06 relaxed the lowest of them and further starts, with the charge +2, +1 or 0. Each charge's lowest state was then solved again, in every functional, with a free spin and a search for lower electronic states. A charge counts only if it stays at the defect. Its periodic images are removed by this study's own solution of Komsa and Pasquarello's model, with a Gaussian charge and a fitted dipole between layers of calculated permittivity, lined up at the far atoms. As a check, HSE06 relaxed each state again in a cell of twice the area, without that search. A layer's band edges are calculated apart, in the same functional on a k-mesh, and lined up by the potential at its inner atoms. They are the bulk material's, and lack a thin layer's confinement, though a monolayer's are those of the lone sheet. A crystal's have r²SCAN's shift from spin–orbit coupling, which nothing else has, and a glass's lie in the tails of its bands. No energy has vibrations or temperature.", "known_errors": "Against 10 measured levels of dangling bonds at Si and SiC under SiO₂, HSE06 was 0.58 eV off on average (28% of the gap). That failed our check, as it did no better between like cases than predicting no change. On Si its +1/0 levels were on average 0.31 eV too low (28%), and its 0/−1 levels 0.13 eV too high (12%). On SiC those of a C adatom over a second-layer C, which may not be the measured centre, were 2.01 eV too high (62%). Against 46 measured levels of main-group defects in bulk crystals, placed in the middle of such stacks' channels, HSE06 gave a value for 43, and was 0.13 eV off on average (7% of the gap). That missed our marks, but beat predicting no change between like cases. Against 24 measured levels of transition metals placed likewise, HSE06 was 0.18 eV off on average (13% of the gap). That passed our check. Against 9 measured levels in insulators, which are less surely assigned, HSE06 gave a value for 7, and was 0.54 eV off on average (8% of the insulator's calculated gap), mostly too low. That missed our marks, but beat predicting no change between like cases. Against 36 measured valence offsets at insulators, HSE06 was 0.73 eV off on average (36% of their size), mostly too low. That missed our marks, but beat predicting no change between like cases. HSE06's isotropic hyperfine couplings were a median of 22% from 9 measured ones. That missed our marks, but beat predicting no change between like cases. A 4×4 k-mesh moved r²SCAN's formation energies of seven defects by up to 0.03 eV (about 1%) in a stack on Si that is 12 Å wide, and a Si vacancy's by 0.18 eV (about 5%) in one of 11 Å. The search for forms had one round unless the method says two, and it can miss a lower one, above all in a glass. After one round, a harder search put some charge over 0.1 eV lower in r²SCAN in 18 of 70 random defects, by 0.55 eV on average (19% of those formation energies) and up to 1.3. After two, a third round did so in 8 of 50 others, by 0.47 eV on average (23% of those formation energies) and up to 1.0. A state with fewer than two unpaired electrons had our DFT code's light search for lower electronic states, and its standard one lowered none of 180 such states. In 139 defects, VASP's r²SCAN levels on the same structures differed by 0.02 eV on average (0.8% of the first layer's HSE06 gap).", "notes": ["In HSE06's charge +2 every held start rebonded, so that the defect left the site at which it was made, or spread into the glass. A level to a charge that stayed includes that rearrangement, which needn't be undone when the carrier returns.", "A cell of twice the area moves HSE06's energy of charge +2 by -0.22 eV, so the values aren't converged to better than that.", "No vacancy was annealed. An ionic glass can close up around an ionised one, so charge +2 may reach lower forms, which would raise its levels. In two bulk cells of amorphous IGZO, anneals gained 0.5 to 0.9 eV, though much of that may have been the glass's own ageing.", "The defect may have further levels in its own layer's wider gap, since a charge whose orbital lies in the bands of monolayer WS₂ can't be kept on it here.", "A level within about 1 eV of an edge of amorphous HfO₂ may be that of a carrier which the glass traps by itself, beside the defect.", "At a level outside the gap of monolayer WS₂, one of the two charges would in time give its carrier to those bands. It stays at the defect here, since this thin cell's gap is wider or its own atoms hold it."], "conventions": "Edges, levels and orbitals count from each functional's own valence edge of monolayer WS₂, where that layer comes nearest to the defect. A formation energy has the Fermi level there, and exchanges atoms with O₂ molecules. Atoms keep their numbers in the clean stack. The near atoms' places count from the defect's centre, with z across the layers. Each is at its periodic image nearest that, so a bond may cross the cell's edge. An IAO charge is an atom's charge in our DFT code's intrinsic atomic orbitals. A distortion leaves out any shift of the whole sheet against the film.", "the_site_in_the_clean_stack_in_HSE06": {"atoms": [{"atom": "O149", "bonds_angstrom": ["Hf 2.025", "Hf 2.106", "Hf 2.237"], "bond_angles_degrees": [90.2, 101.1, 106.5], "iao_charge": -0.79}], "distances_between_its_neighbours_angstrom": [3.08, 3.29, 3.31]}, "band_edges_eV": {"HSE06": {"monolayer WS₂": {"valence": 0.0, "conduction": 2.07}, "amorphous HfO₂": {"valence": -1.34, "conduction": 4.22}}, "HISS": {"monolayer WS₂": {"valence": 0.0, "conduction": 2.15}, "amorphous HfO₂": {"valence": -1.78, "conduction": 4.58}}, "TASK": {"monolayer WS₂": {"valence": 0.0, "conduction": 1.78}, "amorphous HfO₂": {"valence": -0.77, "conduction": 4.55}}, "r²SCAN": {"monolayer WS₂": {"valence": 0.0, "conduction": 1.71}, "amorphous HfO₂": {"valence": -0.86, "conduction": 3.56}}}, "lowest held charges as the Fermi level rises through the gap of monolayer WS₂": {"HSE06": ["+2"], "HISS": ["+2"], "TASK": ["+2"], "r²SCAN": ["+2"]}, "charge_transition_levels": [{"charges": "+2/0", "eV": {"HSE06": 3.22, "HISS": 3.39}, "against monolayer WS₂": {"over the conduction edge": ["HSE06", "HISS"]}, "in_HSE06": {"both_charges_can_be_the_lowest": true, "note": "The two charges differ in their bonds, so the distortion and any relaxation energy include that rebonding, which may have a barrier.", "from the edges of monolayer WS₂, eV": {"over_valence": 3.22, "under_conduction": -1.16}, "from the edges of amorphous HfO₂, eV": {"over_valence": 4.56, "under_conduction": 0.99}, "eV in a cell of twice the area": 3.34}}], "charge_states": [{"charge": "+2", "formation_energy_eV": {"HSE06": -0.44, "HISS": -0.7, "r²SCAN": 0.45}, "in_HSE06": {"net_spin_moment_mu_B": 0, "atoms": [{"atom": "Hf90", "bonds_angstrom": {"O165": 2.011, "O140": 2.017, "O123": 2.047, "O133": 2.106, "O158": 2.164, "O147": 2.263}, "iao_charge": 1.56, "iao_charge_in_the_clean_stack": 1.52}, {"atom": "Hf66", "bonds_angstrom": {"O119": 2.073, "O135": 2.082, "O146": 2.12, "O133": 2.137, "O154": 2.151, "O184": 2.235, "O165": 2.335}, "iao_charge": 1.55, "iao_charge_in_the_clean_stack": 1.5}, {"atom": "Hf68", "bonds_angstrom": {"O125": 1.998, "O165": 2.059, "O177": 2.085, "O103": 2.114, "O184": 2.161, "O146": 2.203}, "iao_charge": 1.54, "iao_charge_in_the_clean_stack": 1.52}, {"atom": "Hf49", "bonds_angstrom": {"O131": 2.009, "O152": 2.064, "O96": 2.075, "O109": 2.161, "O134": 2.177, "O115": 2.177}, "iao_charge": 1.6, "iao_charge_in_the_clean_stack": 1.61}, {"atom": "O189", "bonds_angstrom": {"H196": 0.957, "Hf82": 2.135, "Hf81": 2.152}, "bond_angles_degrees": [101.7, 123.3, 129.9], "iao_charge": -0.77, "iao_charge_in_the_clean_stack": -0.79}, {"atom": "Hf61", "bonds_angstrom": {"O177": 2.055, "O123": 2.059, "O163": 2.066, "O147": 2.069, "O182": 2.07, "O175": 2.167}, "iao_charge": 1.47, "iao_charge_in_the_clean_stack": 1.5}, {"atom": "O165", "bonds_angstrom": {"Hf90": 2.011, "Hf68": 2.059, "Hf66": 2.335}, "bond_angles_degrees": [89.7, 103.2, 121.8], "iao_charge": -0.78, "iao_charge_in_the_clean_stack": -0.78}, {"atom": "Hf76", "bonds_angstrom": {"O136": 1.933, "O117": 1.958, "O140": 2.003, "O135": 2.099, "O181": 2.113}, "iao_charge": 1.53, "iao_charge_in_the_clean_stack": 1.6}], "distances_across_the_defect_angstrom": {"Hf66–Hf68": 3.1, "Hf90–Hf66": 3.41, "Hf90–Hf68": 3.56}, "new_bonds_angstrom": {"Hf66–O165": 2.33, "Hf90–O147": 2.26}, "broken_bonds_angstrom": {"Hf49–O189": 3.2, "Hf61–O165": 3.84, "Hf76–O147": 3.39, "Hf82–O136": 3.21}, "largest_move_of_a_host_atom_angstrom": {"within 5 Å": 1.98, "beyond": 0.94}, "included_correction_for_periodic_images_eV": 0.16, "near_atoms_angstrom": {"O165": [-0.35, 0.32, -0.19], "Hf66": [0.69, -1.43, -1.34], "Hf90": [0.67, 1.94, -0.8], "Hf68": [-2.15, -0.2, -1.05], "O146": [-1.17, -2.11, -0.57], "O133": [1.65, 0.41, -1.87], "O184": [-0.81, -0.5, -2.72], "O154": [2.73, -1.61, -0.69], "O158": [2.7, 1.83, -0.06], "S3": [0.67, -0.83, 3.14], "O147": [-1.36, 2.9, -1.06], "O123": [0.38, 2.31, -2.79], "O125": [-3.54, -0.99, 0.15], "Hf57": [3.66, 0.26, -0.92], "S5": [-0.91, 1.91, 3.14], "O119": [1.22, -1.64, -3.33], "O135": [1.15, -3.45, -1.42], "O140": [1.31, 3.79, -0.28], "O177": [-2.98, 1.07, -2.48], "Hf91": [0.81, 0.38, -3.92], "O103": [-3.06, -1.71, -2.23], "Hf61": [-1.65, 2.51, -3.08], "Hf82": [-3.01, -3.04, -0.68], "O175": [-0.93, 1.31, -4.73], "Hf81": [-2.72, 4.63, -0.76], "Hf76": [0.63, -5.36, -0.72], "O136": [-1.12, 5.46, 0.07], "O163": [-3.01, 4.05, -2.81], "O181": [2.67, -5.18, -0.19], "O117": [0.41, 5.25, -2.63], "O131": [-5.11, -2.84, -0.81], "O189": [-3.66, -4.78, 0.38], "O182": [-1.04, 3.9, -4.49], "O115": [5.11, -2.87, -2.35], "O109": [5.12, -3.81, 0.1], "H196": [-3.93, -4.88, 1.29], "O96": [-5.29, 4.76, -1.51], "O152": [4.71, -5.45, -1.67], "Hf49": [-6.22, -4.36, -1.5], "O134": [-6.02, -4.88, -3.61]}}, "change of HSE06's formation energy in a cell of twice the area, eV": -0.22}, {"charge": "0", "formation_energy_eV": {"HSE06": 6.01, "HISS": 6.07}, "in_HSE06": {"net_spin_moment_mu_B": 0, "atoms": [{"atom": "Hf90", "bonds_angstrom": {"O165": 2.032, "O140": 2.042, "O123": 2.066, "O133": 2.069, "O158": 2.154}, "iao_charge": 1.28, "iao_charge_in_the_clean_stack": 1.52}, {"atom": "Hf66", "bonds_angstrom": {"O135": 2.074, "O146": 2.075, "O119": 2.077, "O154": 2.151, "O133": 2.156, "O184": 2.282}, "iao_charge": 1.26, "iao_charge_in_the_clean_stack": 1.5}, {"atom": "Hf68", "bonds_angstrom": {"O165": 2.043, "O125": 2.056, "O184": 2.115, "O146": 2.13, "O103": 2.181, "O177": 2.19}, "iao_charge": 1.31, "iao_charge_in_the_clean_stack": 1.52}], "distances_across_the_defect_angstrom": {"Hf66–Hf68": 3.12, "Hf90–Hf66": 3.33, "Hf90–Hf68": 3.38}, "largest_move_of_a_host_atom_angstrom": {"within 5 Å": 0.17, "beyond": 0.09}, "hirshfeld_spins": {"Hf66": -0.05, "Hf68": -0.04, "Hf90": -0.03, "W1": 0.02}, "localised_orbitals": [{"eV": 2.08, "spin": "down", "filling": 1.0, "share_on_the_near_atoms": 0.86, "largest_shares": {"Hf90": 0.22, "Hf66": 0.2, "Hf68": 0.12, "O146": 0.07}}, {"eV": 2.32, "spin": "up", "filling": 1.0, "share_on_the_near_atoms": 0.73, "largest_shares": {"Hf90": 0.2, "Hf66": 0.15, "Hf68": 0.1, "O165": 0.06}}], "included_correction_for_periodic_images_eV": -0.01, "near_atoms_angstrom": {"Hf90": [0.74, 1.75, -0.7], "Hf66": [0.76, -1.52, -1.33], "Hf68": [-2.03, -0.16, -1.02], "O165": [-1.29, 1.73, -0.79], "O146": [-1.09, -2.01, -0.54], "O133": [1.71, 0.34, -1.87], "O184": [-0.76, -0.49, -2.68], "O158": [2.77, 1.76, 0.02], "S3": [0.72, -0.8, 3.11], "O154": [2.82, -1.72, -0.72], "O123": [0.44, 2.33, -2.66], "O125": [-3.47, -1.01, 0.18], "S5": [-0.85, 1.92, 3.12], "Hf57": [3.7, 0.19, -0.89], "O140": [1.16, 3.67, -0.14], "O119": [1.19, -1.7, -3.35], "Hf91": [0.8, 0.36, -3.86], "O135": [1.12, -3.56, -1.38], "O177": [-3.0, 1.07, -2.55], "O103": [-2.99, -1.72, -2.2]}}, "change of HSE06's formation energy in a cell of twice the area, eV": 0.01}], "to_add_to_HSE06's_formation_energies_eV": {"with O from amorphous HfO₂ that is in equilibrium with the element Hf": -5.25}, "charges_tried_and_not_held": {"HSE06": {"+1": "an electron lay in the stack's own empty states, wholly or in part"}, "TASK": {"0": "an electron lay in the stack's own empty states, wholly or in part"}, "r²SCAN": {"+1": "an electron lay in the stack's own empty states, wholly or in part", "0": "an electron lay in the stack's own empty states, wholly or in part"}}, "agreement_of_the_functionals": {"formation_energies_of_one_sign": "1 of 2"}, "run_times": ["r²SCAN relaxation in our DFT code, 6 runs (197 to 198 atoms): 143 to 1,460 s each on 16 vCPUs (AMD EPYC, AMD EPYC 9755, Intel Xeon).", "search of the defect's forms with the learned potential PET-MAD, 2 runs (197 atoms): 292 to 382 s each on 16 vCPUs (AMD EPYC).", "r²SCAN single point with a search for lower states in our DFT code, 2 runs (197 to 198 atoms): 217 to 262 s each on 16 vCPUs (AMD EPYC).", "r²SCAN rough single points on the proposed forms in our DFT code (197 atoms): 97 s on 16 vCPUs (AMD EPYC 9755).", "relaxations with a learned potential, and not DFT, 2 runs (197 atoms): 6 to 7 s each on one shared H100.", "HSE06 relaxation in our DFT code, 3 runs (197 to 198 atoms): 1,032 to 1,222 s each on 16 vCPUs (AMD EPYC).", "HSE06 single point with a search for lower states in our DFT code (198 atoms): 57 s on one H200.", "HSE06 relaxation in our DFT code, 3 runs (197 to 395 atoms): 68 to 88 s each on one H100.", "HSE06 single point with a search for lower states in our DFT code, 2 runs (197 atoms): 53 to 175 s each on one H100.", "HISS single point with a search for lower states in our DFT code, 3 runs (197 to 198 atoms): 74 to 346 s each on one H100.", "TASK single point with a search for lower states in our DFT code, 2 runs (197 atoms): 26 to 64 s each on one H100.", "TASK single point with a search for lower states in our DFT code (198 atoms): 602 s on 16 vCPUs (AMD EPYC).", "r²SCAN relaxation in our DFT code (198 atoms): 23 s on one H100.", "HSE06 relaxation in our DFT code (396 atoms): 54 s on one H200."]}